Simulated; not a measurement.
{"formula": "Ag2PdP2O7", "space_group": "C2/c", "property": "spin–orbit splittings at the band edges", "method": {"name": "r²SCAN with spin–orbit coupling", "program": "dft", "known_error": "In our tests on 11 semiconductors with no atom heavier than tellurium, r²SCAN's split-off energies were typically 5% under the measured ones (in Carrier and Wei, arXiv:cond-mat/0403409), while its gaps are usually too narrow, and its spin splittings have had only one test against measurement (Sakano et al., arXiv:1205.3005)."}, "notes": ["The bands, and so the gap, were made self-consistent with spin–orbit coupling, with no atom moved.", "The crystal has an inversion, which with time reversal keeps every level twofold, so no band's spins are split.", "Coordinates of k are in the reciprocal axes of the conventional cell.", "The remaining notes are on the crystal's structure and ground state.", "r²SCAN puts Cu's and Ag's filled d levels too high, so such a compound's gap is typically 0.8 to 1.5 eV too narrow, and can close."], "structure": {"cell": {"a": 16.272, "b": 5.554, "c": 8.56, "beta": 120.67}, "sites": [["Ag", "8f", 0.2435, 0.2056, 0.291], ["Pd", "4a", 0, 0, 0], ["P", "8f", 0.1023, 0.3429, 0.849], ["O", "4e", 0, 0.5245, 0.25], ["O", "8f", 0.1061, 0.1908, 0.003], ["O", "8f", 0.1068, 0.1918, 0.7028], ["O", "8f", 0.1792, 0.4692, 0.424]], "relaxed_in": "r²SCAN", "starting_structure": "a measured one from the Crystallography Open Database"}, "values": {"r²SCAN_gap_without_the_coupling_eV": 1.56, "r²SCAN_gap_with_the_coupling_eV": 1.54, "valence_top_at": "Γ", "conduction_bottom_at": "near k = (0.96, 0.42, 0)", "valence_spin_splitting_meV": 0, "valence_spin_splitting_coefficient_α_eV_Å": 0, "conduction_spin_splitting_meV": 0, "conduction_spin_splitting_coefficient_α_eV_Å": 0}, "ground_state": {"method": "r²SCAN", "program": "dft", "energy_above_hull_meV_per_atom": 0, "magnetic_order": "none"}, "notes_on_the_results": {"notes": ["Without the coupling, neither edge is a threefold level that lies clear of the other bands, so no split-off energy is given."]}, "run_times": {"this_property": ["r²SCAN+SOC single point with band energies (24 atoms, 36 k-points, with a search for the band edges over many further k-points): 27 s on 16 vCPUs (AMD EPYC)."]}}